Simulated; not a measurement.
{"formula": "AgPdF6", "space_group": "P-1", "property": "vacancy", "of": {"defect": "Ag vacancy", "site": ["Ag", "1a", 0, 0, 0], "charge": 0}, "method": {"name": "r²SCAN supercell, relaxed in a fixed cell", "program": "dft", "known_error": "In 25 pure metals the vacancy's energy was 0.3 eV from the measured one on average and up to 1.1 eV off, and five vacancies other than O's in compounds with a gap were 0.2 to 1.1 eV too low; no alloy or metallic compound was checked, and of magnetic compounds only two oxides, whose O vacancies were 0.3 and 0.9 eV too high."}, "notes": ["It is in a ferromagnetic supercell of 96 atoms that repeats every 10.2 Å.", "In the compound the chemical potential of Ag is at most its element's, and wherever it is lower, the vacancy costs less by as much.", "Only the neutral defect was calculated, though in a crystal with a gap a charged one may cost less.", "An element's sites are numbered in the order in which the structure lists them.", "The remaining notes are on the crystal's structure and ground state.", "r²SCAN can choose the wrong magnetic order, or give one to a crystal that really has none."], "caution": "Some of these results are doubtful; see the notes after them.", "structure": {"cell": {"a": 4.973, "b": 5.037, "c": 10.033, "alpha": 77.1, "beta": 77.61, "gamma": 60.98}, "sites": [["Ag", "1a", 0, 0, 0], ["Ag", "1h", 0.5, 0.5, 0.5], ["Pd", "2i", 0.2019, 0.2856, 0.2497], ["F", "2i", 0.0768, 0.6717, 0.8687], ["F", "2i", 0.138, 0.437, 0.6328], ["F", "2i", 0.1579, 0.951, 0.3626], ["F", "2i", 0.2607, 0.6265, 0.1361], ["F", "2i", 0.4654, 0.9791, 0.8658], ["F", "2i", 0.4898, 0.2318, 0.3672]], "relaxed_in": "r²SCAN", "starting_structure": "a measured one from the Crystallography Open Database"}, "values": {"formation_energy_with_its_atom_put_in_its_element_eV": 4.47, "the_same_with_no_atom_moved_eV": 4.99, "element_as": "fcc Ag (space group Fm-3m)", "change_of_net_moment_muB": 1.0}, "ground_state": {"method": "r²SCAN", "program": "dft", "energy_above_hull_meV_per_atom": 0, "magnetic_order": "ferromagnetic"}, "notes_on_the_results": {"notes": ["Of the sites that DFT relaxed, the cheapest is Ag1.", "Relaxing moves the nearest atoms: 6 F by 0.10 Å outwards on average.", "The crystal's gap in r²SCAN is 0.61 eV, and the vacancy leaves 2.0 empty states about 0.1 eV above the valence band. Further empty levels lie down to about 0.1 eV under the conduction band.", "Many real oxides, nitrides and halides trap a hole on one or two anions beside a cation's vacancy, and a functional without exact exchange tends to spread it. So such a vacancy's empty levels may lie much deeper in the gap, and nothing here shows that it is a shallow acceptor.", "A learned potential (PET-OMat) gave DFT its first guesses, and found no other low minimum by pushing the atoms around this vacancy. Also relaxed: Ag2, 0.02 eV higher (its largest move is F's 0.28 Å).", "The remaining notes are on the crystal's structure and ground state.", "Without a U, the gap in r²SCAN of a compound with moments on an open d shell can be several times too narrow."]}, "run_times": {"this_property": ["The learned potential PET-OMat, relaxations of a supercell with a vacancy (95 atoms, 2 defect positions): 2.4 min on 16 vCPUs (AMD EPYC).", "r²SCAN relaxation in a fixed cell, 3 runs (8 k-points, spin-polarised): from 70 s (96 atoms, 5 steps) to 1.9 min (95 atoms, 7 steps) on 16 vCPUs (AMD EPYC), summing to 4.8 min.", "r²SCAN single point, 8 runs (spin-polarised): from 9 s (16 atoms, 48 k-points) to 3.2 min (95 atoms, 32 k-points) on 16 vCPUs (AMD EPYC), summing to 10 min.", "Together these used 4.6 vCPU-hours.", "Its runs, timed or not, include those on the perfect crystal, but not any shared ones behind its element's energy."]}}